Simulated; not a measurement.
{"formula": "BaMgF4", "space_group": "Cmc2_1", "property": "the elastic constants, and the bulk, shear and Young's moduli, in a hybrid", "method": {"name": "small strains in a hybrid, starting from the crystal as relaxed in r²SCAN0", "program": "dft", "run_in": "r²SCAN0", "as_run": ["The DFT code strained the relaxed crystal in r²SCAN0. Its stresses are corrected for a coarse k-mesh by runs of r²SCAN."], "by_quantity": ["bulk modulus: r²SCAN0, Hill's mean"], "in_general": "The crystal is strained slightly along each independent direction, in the hybrid that relaxed it and its own magnetic order. Each cell's atoms are relaxed on a coarse k-mesh, and r²SCAN's change of stress on a fine one corrects for that, except in a magnetic or correlated insulator, or where a strain nearly closes r²SCAN's gap. The moduli are Hill's means at 0 K. The DFT code relaxes the crystal and each strained cell's atoms, and gives the stresses. Our own scripts combine them and fit the constants."}, "notes": ["The DFT code strained the relaxed crystal in r²SCAN0. Its stresses are corrected for a coarse k-mesh by runs of r²SCAN."], "values": {"bulk_modulus_in_GPa": 63, "shear_modulus_in_GPa": 36, "Young's_modulus_in_GPa": 90}, "structure": {"cell": {"a": 4.102, "b": 14.42, "c": 5.795}, "sites": [["Ba", "4a", 0, 0.1482, 0], ["Mg", "4a", 0, 0.4145, 0.037], ["F", "4a", 0, 0.0788, 0.5462], ["F", "4a", 0, 0.3044, 0.233], ["F", "4a", 0, 0.3336, 0.7732], ["F", "4a", 0, 0.4752, 0.3469]], "relaxed_in": "r²SCAN0", "starting_structure": "a measured one from the Crystallography Open Database"}, "notes_on_the_results": {"notes": ["Elastic constants in GPa (atoms relaxed under strains of about 1%, x along a and y in the plane of a and b): C₁₁ = 147, C₁₂ = 35.3, C₁₃ = 69.5, C₂₂ = 83.3, C₂₃ = 27.2, C₃₃ = 105, C₄₄ = 26.6, C₅₅ = 58.9, C₆₆ = 34.2.", "A polycrystal, by Hill's mean: bulk modulus 62.7 GPa, shear modulus 35.6 GPa, Young's modulus 89.7 GPa, Poisson's ratio 0.26.", "Held at the hybrid's lattice and not its own, and with its atoms relaxed, r²SCAN gives a bulk modulus of 62.9 GPa and a shear modulus of 35.1 GPa."]}, "run_times": {"this_calculation": ["r²SCAN relaxation in a fixed cell for the elastic constants, 7 runs (12 atoms, 135 k-points): from 19 s (5 steps) to 42 s (6 steps) on 16 vCPUs, summing to 3.6 min.", "r²SCAN0 relaxation in a fixed cell for the elastic constants, 6 runs (12 atoms, 36 k-points): from 2.2 min (5 steps) to 3.7 min (6 steps) on 16 vCPUs, summing to 18 min.", "r²SCAN single point for the elastic constants, 12 runs (12 atoms): from 5 s (36 k-points) to 20 s (135 k-points) on 4 vCPUs (Intel Xeon), summing to 2.6 min.", "Together these used 5.9 vCPU-hours."]}}